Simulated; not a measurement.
{"formula": "NdPaSe4", "space_group": "C2/m", "property": "effective masses", "method": {"name": "r²SCAN+rVV10 without spin–orbit coupling or phonons, as the bare bands' conductivity masses, averaged over each edge's carriers at 300 K", "program": "Our DFT code and BoltzTraP2 26.3.1"}, "notes": ["The layers lie in the bc plane.", "A carrier's mass is the harmonic mean over directions.", "The distance to the next band is the least at one k-point, among the states within 0.1 eV of the edge.", "Real 4f levels, which are left out, can lie within the gap, and then take the place of a band edge.", "Values are capped at 50 mₑ. A heavier mass is only rough, and the interpolation's noise can make it far too light.", "In reality an actinide's 5f bands are much changed by spin–orbit coupling and by correlation, which are left out, so the figures for any edge that is made of them are only a rough guide.", "Coordinates of k are in the reciprocal axes of the conventional cell.", "The remaining notes are on the crystal's structure and ground state.", "Few compounds of Pa have been made, so a missing competing phase is likelier than usual.", "Nd is calculated as trivalent, with its 4f electrons held in the core, so their moment and levels are left out. Its PAW file is pslibrary's, regenerated with an added f projector that was set by agreement with VASP.", "The gap in r²SCAN+rVV10 is typically 20 to 30% too narrow, by our tests.", "With spin–orbit coupling a gap in r²SCAN+rVV10 is usually too narrow, so it needn't be nearer the real one than the gap without.", "The ground state's values with spin–orbit coupling are our DFT code's without it, plus the changes that VASP finds in r²SCAN, since our DFT code can't add it with our PAW files that hold 4f electrons in the core."], "caution": "Some of these results are doubtful; see the notes after them.", "values": {"electron_mass_mₑ": 4.6, "electron_masses_by_direction_mₑ": {"along b": 2.6, "along c": 3.8, "normal to the bc plane": "over 50"}, "electron_mass_within_layers_mₑ": 3.1, "electron_density_of_states_mass_mₑ": 9.3, "effective_density_of_conduction_states_at_300_K_per_cm3": 7.1e+20, "conduction_bottom_at": "zone-boundary point k = (1, 0, −0.5)", "distance_to_the_next_conduction_band_eV": 0.01, "hole_mass_mₑ": 0.6, "hole_masses_by_direction_mₑ": {"normal to the ab plane": 0.39, "along b": 0.56, "along a": 1.5}, "hole_mass_within_layers_mₑ": 0.52, "hole_density_of_states_mass_mₑ": 0.68, "effective_density_of_valence_states_at_300_K_per_cm3": 1.4e+19, "valence_top_at": "zone-boundary point k = (1, 0, −0.5)", "distance_to_the_next_valence_band_eV": 0.65}, "structure": {"cell": {"a": 14.299, "b": 4.227, "c": 7.278, "beta": 121.09}, "sites": [["Nd", "2a", 0, 0, 0], ["Pa", "2d", 0, 0.5, 0.5], ["Se", "4i", 0.1236, 0, 0.7731], ["Se", "4i", 0.3768, 0, 0.6874]], "relaxed_in": "r²SCAN+rVV10", "starting_structure": "a calculated one from the Alexandria database"}, "ground_state": {"method": "r²SCAN+rVV10", "program": "our DFT code", "energy_above_hull_meV_per_atom": 62, "magnetic_order_without_4f_moments": "none"}, "notes_on_the_results": {"notes": ["Electrons, whose edge lies at the zone-boundary point k = (1, 0, −0.5): 2.63 mₑ along b, 3.76 along c and 82 normal to the bc plane, with a harmonic mean of 4.55. Within the layers the mass runs from 2.63 mₑ along b to 3.76 along c, with a harmonic mean of 3.09. Their density-of-states mass, with all bands and valleys, is 9.26 mₑ. At the edge's own wavevector, the next band lies 0.18 eV higher. Among the states within 0.1 eV of the edge, that vertical distance falls to about 0.01 eV.", "HSE06 puts the conduction bottom at zone-boundary point k = (0.5, 0.5, 0), so the electrons' masses may differ from these.", "The remaining notes are on the crystal's structure and ground state.", "The ground state's band edges weren't searched for again with spin–orbit coupling, so its gap with that may be too wide."], "on_the_method": {"known_error": "We have no test on bands as narrow as its electrons', whose masses depend strongly on the functional, and whose real carriers often hop as small polarons."}}, "run_times": {"this_property": ["Our DFT code, r²SCAN+rVV10 single point with band energies (6 atoms, 48 k-points, bands at 85 k-points): 28 s on 4 vCPUs (Intel Xeon).", "Our DFT code, r²SCAN+rVV10 single point with band energies, 4 runs (6 atoms, 48 k-points): from 11 s (bands at 245 k-points) to 16 s (bands at 320 k-points) on 16 vCPUs (Intel Xeon), summing to 54 s.", "BoltzTraP2, band interpolation and Boltzmann transport (6 atoms, 7 bands, 579 irreducible k-points): 7 s on 4 vCPUs (AMD EPYC).", "Together these used 17 vCPU-minutes."]}}